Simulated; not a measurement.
{"formula": "Y5Rh4Au", "space_group": "P4/mmm", "property": "electric field gradients and quadrupole couplings", "method": {"name": "r²SCAN", "program": "dft", "known_error": "These runs use's own PAW data, which differ from the ground state's."}, "notes": ["The gradients are for atoms at rest. Vzz is the tensor's principal value of largest size. A coupling is the size of eQVzz/h, for the isotope's tabulated quadrupole moment Q (Stone, IAEA, INDC(NDS)-0833, 2021). A site's number counts its element's sites in the structure's order.", "Spin–orbit coupling is left out, which can move the gradients at and beside Au. In our tests it moved some heavy elements' by next to nothing, and Bi's in Bi₂Se₃ by over half."], "caution": "Some of these results are doubtful; see the notes after them.", "structure": {"cell": {"a": 3.417, "c": 17.619}, "sites": [["Y", "1a", 0, 0, 0], ["Y", "2g", 0, 0, 0.1952], ["Y", "2g", 0, 0, 0.3901], ["Rh", "2h", 0.5, 0.5, 0.0977], ["Rh", "2h", 0.5, 0.5, 0.2939], ["Au", "1d", 0.5, 0.5, 0.5]], "relaxed_in": "r²SCAN", "starting_structure": "a calculated one from the Alexandria database"}, "values": {"sites": {"Y1": {"Vzz_1e21_V_per_m2": -0.84, "asymmetry": 0.0}, "Y2": {"Vzz_1e21_V_per_m2": -0.99, "asymmetry": 0.0}, "Y3": {"Vzz_1e21_V_per_m2": -1.88, "asymmetry": 0.0}, "Rh1": {"Vzz_1e21_V_per_m2": 0.46, "asymmetry": 0.0}, "Rh2": {"Vzz_1e21_V_per_m2": 0.32, "asymmetry": 0.0}, "Au": {"Vzz_1e21_V_per_m2": 2.75, "asymmetry": 0.0, "Vzz_axis": "along c", "isotope": "197Au", "quadrupole_coupling_size_MHz": 36.4, "highest_NQR_line_MHz": 18.2}}}, "ground_state": {"method": "r²SCAN", "program": "dft", "energy_above_hull_meV_per_atom": 9, "magnetic_order": "none"}, "notes_on_the_results": {"notes": ["At Au, a coarser mesh of k-points changes the gradient by 20%.", "By Löwdin's projections in the DFT code, Au's d orbitals hold 9.62 electrons, and dxy + dx²−y² − (dxz + dyz)/2 − dz² is 0.00, with z along the axis of Vzz. These counts move charge from anions to cations, so they compare only between sites with like neighbours, and to about 0.03 electron. A positive imbalance makes Vzz more positive, but uneven p orbitals, which aren't counted, often outweigh it.", "The gradient at Au is less sure than the known error says. Those of linear gold(I) were 11 to 38% too small, and those of square-planar gold(III) up to 1.9 mm/s off, most of all where the measured one is near zero.", "At Y1, Y2, Y3, Rh1 and Rh2, a coarser mesh of k-points may change the gradient by up to a quarter, or by 0.04 × 10²¹ V/m² where it is small."]}, "run_times": {"this_property": ["r²SCAN single point with electric field gradients (10 atoms, 1,944 k-points): 2.5 min on 4 vCPUs (Intel Xeon).", "r²SCAN single point with electric field gradients on a coarser k-mesh as a check (10 atoms, 900 k-points): 44 s on 4 vCPUs (Intel Xeon).", "r²SCAN single point (10 atoms, 400 k-points): 32 s on 4 vCPUs (AMD EPYC).", "Together these used 15 vCPU-minutes."]}}